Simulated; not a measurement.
{"material": "Zn(0001) on Al-ended Ti₃AlC₂(0001) (312 MAX structure)", "family": "metal films on conducting carbides and nitrides", "design": {"metal": "Zn(0001)", "substrate": "Ti3AlC2(0001):Al"}, "interface": "Zn(0001) on Al-ended Ti₃AlC₂(0001) (312 MAX structure)", "metal_structure": "hcp", "model": "A clean film on a clean face, at 0 K. It is strained to a common cell with at least six of its atoms to a layer, and never to a smaller one or a multiple of that, even where the two lattices match, so it usually meets the face at many different sites. The work of adhesion is the work to part them, or twice the metal's surface energy if that is less. The contact angle follows from it by the Young–Dupré equation.", "method": "r²SCAN+rVV10 with PAW at 450 eV, in the DFT code. The learned potential PET-MAD searched for the face's reconstruction and the film's placing, and DFT relaxed the lowest that it found, with the ceramic's lower half held and the film's outer layers rigid. There is no dipole correction. The metal's surface energy is for the film's own strain, by r²SCAN+rVV10, with its own PAW datasets and a smooth cutoff centred on 360 eV. The crystal was strained in the plane as the film is, and its planes' spacing was relaxed. A slab of eight such planes, with one cell in the plane and so no room to reconstruct, was relaxed, and counted from that crystal. With no strain that method gives 0.58 J/m², against 0.58 at 450 eV in the DFT code. Each material's crystal, the ceramic's surface energy and an insulator's band edges were calculated once beforehand, and aren't among this design's timed runs. The crystals and edges are from the DFT code, and a surface energy whose method isn't given above is from the DFT code.", "check_against_measurements": {"summary": "The work of adhesion was compared with published wetting, mostly read at second hand (Samsonov 1980, Xiao 1996, Nicholas 1998, Frage 2002, and others). Nearly all is of liquid drops, whose works were divided by 0.78, the median ratio of the liquids' measured tensions to the calculated surface energies. Only six pairs on these crystals were scored, too few for a verdict. Changes between Ag, Cu, Co and Ni on TiN were 0.89 J/m² off, against 1.68 for predicting none. The one change of substrate was 2.7 J/m² off, against a single doubtful angle for Co on ZrN, so the least change is supported only for a change of metal. On TiN and TiC, Ag, Cu, Co and Sn came out 0.5 to 1.2 J/m² too high. Pairs that reacted in the laboratory or were disputed were left out, though some are allowed here, such as Co on TiC. The angle was not scored, and the height is unchecked. Those six are all on the rock salt structure. Two that were found later, Cu on Mo₂C and Ag on Ti₂SnC, were missed by 0.1 and 0.2 J/m². The second was calculated to wet fully, so its value is just twice silver's surface energy. The other structures are unchecked, as are films of Sb, Bi and compounds.", "properties": {"work of adhesion": {"bar": "missed, with an error in a change of 1.30 J/m² where at most 0.45 was allowed, on 4 independent changes where 8 were needed", "least_change_taken_as_resolved": "1.5 J/m²"}}}, "warnings": ["This face's ending names its highest atoms, or an ionic crystal's highest cation, which needn't make up its whole outer plane."], "caution": "Some of these results are doubtful; see the notes after them.", "work_of_adhesion_J_per_m2": 1.32, "work_to_part_J_per_m2": 1.85, "work_to_part_before_sides_relax_J_per_m2": 1.94, "work_to_part_by_PET_MAD_J_per_m2": 1.59, "given_back_as_sides_relax_J_per_m2": {"film": 0.08, "ceramic": 0.01}, "contact_angle_degrees": 0, "metal_surface_energy_J_per_m2": 0.66, "ceramic_surface_energy_mean_of_both_faces_J_per_m2": 2.29, "first_layer_above_highest_ceramic_atom_angstrom": 2.29, "first_layer_to_nearest_ceramic_atom": {"Zn–Ti": {"least_angstrom": 4.45, "mean_angstrom": 4.67, "film_atoms": 9, "film_atoms_near_the_least": 6, "near_means_within_angstrom": 0.35}, "Zn–C": {"least_angstrom": 5.62, "mean_angstrom": 5.74, "film_atoms": 9, "film_atoms_near_the_least": 9, "near_means_within_angstrom": 0.35}, "Zn–Al": {"least_angstrom": 2.54, "mean_angstrom": 2.63, "film_atoms": 9, "film_atoms_near_the_least": 9, "near_means_within_angstrom": 0.35}}, "in_the_top_angstrom_of_a_cell_of_the_bare_face": "1 Al", "area_angstrom2": 56.9, "film_principal_strains": [0.0323, 0.0323], "angle_as_laid_between_film_shortest_in_plane_bond_and_face_shortest_repeat_degrees": 19.1, "k_mesh": [4, 4, 1], "crystals": ["Ti₃AlC₂ is indexed in P63/mmc, with a = 3.064 Å, c = 18.600 Å, as DFT relaxed it. It started from the Materials Project's entry mp-3747, which PET-MAD relaxed first."], "structure_relaxed_by_PET_MAD": {"cell_angstrom": [[1.532, -7.96, 0.0], [7.66, -2.653, 0.0], [0.0, 0.0, 36.403]], "elements": ["Ti", "Ti", "Ti", "Ti", "Ti", "Ti", "Ti", "C", "C", "C", "C", "C", "C", "C", "Ti", "Ti", "Ti", "Ti", "Ti", "Ti", "Ti", "C", "C", "C", "C", "C", "C", "C", "Ti", "Ti", "Ti", "Ti", "Ti", "Ti", "Ti", "Al", "Al", "Al", "Al", "Al", "Al", "Al", "Ti", "Ti", "Ti", "Ti", "Ti", "Ti", "Ti", "C", "C", "C", "C", "C", "C", "C", "Ti", "Ti", "Ti", "Ti", "Ti", "Ti", "Ti", "C", "C", "C", "C", "C", "C", "C", "Ti", "Ti", "Ti", "Ti", "Ti", "Ti", "Ti", "Al", "Al", "Al", "Al", "Al", "Al", "Al", "Zn", "Zn", "Zn", "Zn", "Zn", "Zn", "Zn", "Zn", "Zn", "Zn", "Zn", "Zn", "Zn", "Zn", "Zn", "Zn", "Zn", "Zn", "Zn", "Zn", "Zn", "Zn", "Zn", "Zn", "Zn", "Zn", "Zn", "Zn", "Zn", "Zn", "Zn", "Zn", "Zn", "Zn", "Zn", "Zn"], "positions_angstrom": [[4.596, -6.191, 5.5], [1.532, -6.191, 5.5], [3.064, -3.538, 5.5], [7.66, -6.191, 5.5], [1.532, -0.884, 5.5], [6.128, -3.538, 5.5], [6.128, -8.845, 5.5], [6.128, -7.076, 6.523], [3.064, -7.076, 6.523], [4.596, -4.422, 6.523], [1.532, -4.422, 6.523], [3.064, -1.769, 6.523], [7.66, -4.422, 6.523], [7.66, -9.729, 6.523], [7.66, -7.961, 7.852], [4.596, -7.961, 7.852], [6.128, -5.307, 7.852], [3.064, -5.307, 7.852], [4.596, -2.654, 7.852], [1.532, -2.654, 7.852], [0.0, -0.0, 7.852], [4.596, -6.192, 9.13], [1.532, -6.192, 9.13], [3.064, -3.538, 9.13], [7.66, -6.192, 9.13], [1.532, -0.885, 9.13], [6.128, -3.538, 9.13], [6.128, -8.845, 9.13], [6.128, -7.076, 10.205], [3.064, -7.076, 10.205], [4.596, -4.423, 10.205], [1.532, -4.423, 10.205], [3.064, -1.769, 10.205], [7.66, -4.423, 10.205], [7.66, -9.73, 10.205], [7.66, -7.96, 12.492], [4.596, -7.96, 12.492], [6.128, -5.307, 12.492], [3.064, -5.307, 12.492], [4.596, -2.653, 12.492], [1.532, -2.653, 12.492], [0.0, 0.0, 12.492], [6.131, -7.078, 14.783], [3.066, -7.078, 14.782], [4.598, -4.425, 14.783], [1.534, -4.425, 14.783], [3.066, -1.772, 14.783], [7.662, -4.425, 14.783], [7.662, -9.732, 14.783], [4.598, -6.195, 15.858], [1.534, -6.195, 15.858], [3.066, -3.541, 15.859], [7.662, -6.195, 15.86], [1.534, -0.888, 15.858], [6.129, -3.542, 15.859], [6.131, -8.849, 15.859], [7.663, -7.962, 17.159], [4.599, -7.965, 17.156], [6.129, -5.309, 17.159], [3.068, -5.306, 17.156], [4.598, -2.655, 17.158], [1.533, -2.654, 17.159], [7.659, -2.655, 17.156], [6.134, -7.082, 18.453], [3.067, -7.079, 18.442], [4.597, -4.426, 18.459], [1.535, -4.421, 18.453], [3.068, -1.771, 18.457], [7.658, -4.427, 18.452], [7.664, -9.734, 18.457], [4.598, -6.208, 19.53], [1.548, -6.186, 19.529], [3.063, -3.534, 19.538], [7.66, -6.192, 19.542], [1.524, -0.879, 19.528], [6.129, -3.542, 19.538], [6.136, -8.848, 19.539], [7.771, -7.948, 21.777], [4.588, -8.03, 21.767], [6.073, -5.408, 21.776], [3.111, -5.288, 21.763], [4.604, -2.66, 21.777], [1.447, -2.568, 21.775], [7.642, -2.611, 21.763], [13.319, -14.763, 24.012], [10.781, -13.933, 24.196], [15.918, -15.673, 24.201], [12.865, -12.123, 24.022], [10.342, -11.317, 23.99], [15.362, -13.056, 24.014], [13.883, -17.355, 24.02], [11.209, -16.582, 24.02], [16.391, -18.313, 24.226], [14.861, -14.475, 26.288], [12.332, -13.617, 26.289], [9.747, -12.696, 26.325], [14.346, -11.862, 26.295], [11.781, -10.977, 26.249], [9.255, -10.051, 26.249], [15.364, -17.174, 26.332], [12.854, -16.282, 26.252], [10.313, -15.384, 26.332], [13.34, -14.791, 28.533], [10.787, -13.907, 28.533], [15.893, -15.676, 28.533], [12.829, -12.138, 28.533], [10.276, -11.253, 28.533], [15.382, -13.022, 28.533], [13.85, -17.445, 28.533], [11.297, -16.56, 28.533], [16.404, -18.329, 28.533], [14.872, -14.496, 30.903], [12.318, -13.612, 30.903], [9.765, -12.727, 30.903], [14.361, -11.843, 30.903], [11.808, -10.958, 30.903], [9.255, -10.074, 30.903], [15.382, -17.15, 30.903], [12.829, -16.265, 30.903], [10.276, -15.381, 30.903]]}, "structure_relaxed_by_DFT": {"cell_angstrom": [[1.532, -7.96, 0.0], [7.66, -2.653, 0.0], [0.0, 0.0, 36.403]], "elements": ["Ti", "Ti", "Ti", "Ti", "Ti", "Ti", "Ti", "C", "C", "C", "C", "C", "C", "C", "Ti", "Ti", "Ti", "Ti", "Ti", "Ti", "Ti", "C", "C", "C", "C", "C", "C", "C", "Ti", "Ti", "Ti", "Ti", "Ti", "Ti", "Ti", "Al", "Al", "Al", "Al", "Al", "Al", "Al", "Ti", "Ti", "Ti", "Ti", "Ti", "Ti", "Ti", "C", "C", "C", "C", "C", "C", "C", "Ti", "Ti", "Ti", "Ti", "Ti", "Ti", "Ti", "C", "C", "C", "C", "C", "C", "C", "Ti", "Ti", "Ti", "Ti", "Ti", "Ti", "Ti", "Al", "Al", "Al", "Al", "Al", "Al", "Al", "Zn", "Zn", "Zn", "Zn", "Zn", "Zn", "Zn", "Zn", "Zn", "Zn", "Zn", "Zn", "Zn", "Zn", "Zn", "Zn", "Zn", "Zn", "Zn", "Zn", "Zn", "Zn", "Zn", "Zn", "Zn", "Zn", "Zn", "Zn", "Zn", "Zn", "Zn", "Zn", "Zn", "Zn", "Zn", "Zn"], "positions_angstrom": [[4.596, -6.191, 5.5], [1.532, -6.191, 5.5], [3.064, -3.538, 5.5], [7.66, -6.191, 5.5], [1.532, -0.884, 5.5], [6.128, -3.538, 5.5], [6.128, -8.845, 5.5], [6.128, -7.076, 6.523], [3.064, -7.076, 6.523], [4.596, -4.422, 6.523], [1.532, -4.422, 6.523], [3.064, -1.769, 6.523], [7.66, -4.422, 6.523], [7.66, -9.729, 6.523], [7.66, -7.961, 7.852], [4.596, -7.961, 7.852], [6.128, -5.307, 7.852], [3.064, -5.307, 7.852], [4.596, -2.654, 7.852], [1.532, -2.654, 7.852], [0.0, -0.0, 7.852], [4.596, -6.192, 9.13], [1.532, -6.192, 9.13], [3.064, -3.538, 9.13], [7.66, -6.192, 9.13], [1.532, -0.885, 9.13], [6.128, -3.538, 9.13], [6.128, -8.845, 9.13], [6.128, -7.076, 10.205], [3.064, -7.076, 10.205], [4.596, -4.423, 10.205], [1.532, -4.423, 10.205], [3.064, -1.769, 10.205], [7.66, -4.423, 10.205], [7.66, -9.73, 10.205], [7.66, -7.96, 12.492], [4.596, -7.96, 12.492], [6.128, -5.307, 12.492], [3.064, -5.307, 12.492], [4.596, -2.653, 12.492], [1.532, -2.653, 12.492], [0.0, 0.0, 12.492], [6.13, -7.078, 14.784], [3.066, -7.078, 14.782], [4.597, -4.424, 14.783], [1.534, -4.423, 14.784], [3.065, -1.771, 14.783], [7.66, -4.424, 14.784], [7.661, -9.731, 14.783], [4.599, -6.194, 15.859], [1.534, -6.193, 15.858], [3.067, -3.539, 15.86], [7.662, -6.193, 15.86], [1.534, -0.887, 15.858], [6.129, -3.54, 15.86], [6.131, -8.848, 15.86], [7.665, -7.964, 17.15], [4.598, -7.966, 17.148], [6.13, -5.311, 17.15], [3.07, -5.31, 17.148], [4.599, -2.656, 17.151], [1.535, -2.655, 17.15], [7.662, -2.654, 17.148], [6.133, -7.084, 18.439], [3.068, -7.079, 18.433], [4.6, -4.429, 18.444], [1.539, -4.422, 18.437], [3.065, -1.77, 18.444], [7.659, -4.425, 18.437], [7.667, -9.73, 18.443], [4.602, -6.212, 19.513], [1.551, -6.186, 19.512], [3.071, -3.539, 19.517], [7.664, -6.195, 19.511], [1.521, -0.882, 19.512], [6.13, -3.539, 19.517], [6.133, -8.854, 19.519], [7.746, -7.937, 21.742], [4.594, -8.05, 21.745], [6.11, -5.374, 21.736], [3.133, -5.263, 21.744], [4.616, -2.68, 21.762], [1.474, -2.611, 21.737], [7.6, -2.619, 21.743], [13.299, -14.753, 24.035], [10.779, -13.956, 24.174], [15.93, -15.658, 24.185], [12.864, -12.122, 24.02], [10.354, -11.334, 23.941], [15.337, -13.066, 24.034], [13.871, -17.31, 23.965], [11.148, -16.601, 23.954], [16.358, -18.303, 24.2], [14.869, -14.484, 26.256], [12.326, -13.619, 26.254], [9.768, -12.695, 26.282], [14.344, -11.853, 26.262], [11.789, -10.952, 26.232], [9.264, -10.062, 26.228], [15.354, -17.158, 26.29], [12.833, -16.285, 26.224], [10.3, -15.395, 26.288], [13.34, -14.791, 28.464], [10.787, -13.906, 28.464], [15.894, -15.676, 28.464], [12.83, -12.138, 28.464], [10.277, -11.253, 28.464], [15.383, -13.022, 28.464], [13.851, -17.444, 28.464], [11.298, -16.56, 28.464], [16.404, -18.329, 28.464], [14.872, -14.496, 30.834], [12.319, -13.612, 30.834], [9.766, -12.727, 30.834], [14.362, -11.843, 30.834], [11.808, -10.958, 30.834], [9.255, -10.074, 30.834], [15.383, -17.15, 30.834], [12.83, -16.265, 30.834], [10.277, -15.381, 30.834]]}, "work_of_adhesion_is_capped": "The calculated work to part is larger than the metal's own work of cohesion, so the work of adhesion is the latter. The work to part is the interface's, and a margin of under about 0.1 J/m² doesn't settle which would break first.", "notes_on_the_results": {"warnings": ["To fit the cell, the film's area is enlarged by over 5%. The metal's surface energy is that strained film's. The comparison with measurements used unstrained ones, so it doesn't test this one.", "The work to part, the contact angle and any cap on the work of adhesion are the strained film's too. A thick film or a drop would shed the strain, and its values would need a less strained cell."]}, "run_times": ["search of a film's placings with PET-MAD (120 atoms): 52 s on 16 vCPUs (AMD EPYC).", "r²SCAN+rVV10 relaxation of a slab, 5 runs (36 to 120 atoms): 50 to 723 s each on 16 vCPUs (AMD EPYC, Intel Xeon).", "r²SCAN+rVV10 relaxation of a metal's crystal and slab, 2 runs (2 atoms): 37 to 137 s each on 16 vCPUs (Intel Xeon)."]}